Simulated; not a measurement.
{"formula": "Sr5Cr3O12F", "space_group": "P2_1", "property": "piezoelectric response", "method": {"name": "r²SCAN+U (U = 1 eV on Cr), from the Berry phases and stresses of strained cells, the Born charges and the vibrations at Γ, at 0 K, with those charges from Berry phases, and with the electronic permittivity in HSE06, in its magnetic order", "program": "dft", "known_error": "In our tests of r²SCAN on three crystals like wurtzite, d₃₃ was 2 to 20% from the measured one, and a soft crystal's coefficients, or those whose electrons' and atoms' parts largely cancel, can be much further off; none of those tests was on a magnet."}, "notes": ["The coefficients are the independent ones of one domain, in Voigt's notation, with x along a and y in the plane of a and b. e is for a held strain, and d for a free crystal. Both change sign in the inverted crystal.", "The remaining notes are on the crystal's structure and ground state.", "r²SCAN+U can choose the wrong magnetic order, or give one to a crystal that really has none.", "With a U, an order of the d orbitals can distort a crystal far more than it really does."], "caution": "Some of these results are doubtful; see the notes after them.", "structure": {"cell": {"a": 9.952, "b": 7.437, "c": 9.953, "beta": 119.99}, "sites": [["Sr", "2a", 0.0095, 0, 0.2598], ["Sr", "2a", 0.2407, 0.9968, 0.75], ["Sr", "2a", 0.2496, 0.4976, 0.5096], ["Sr", "2a", 0.3331, 0.749, 0.1686], ["Sr", "2a", 0.3337, 0.249, 0.1654], ["Cr", "2a", 0.0304, 0.5003, 0.1309], ["Cr", "2a", 0.3689, 0.4964, 0.8992], ["Cr", "2a", 0.3996, 0.9969, 0.5305], ["O", "2a", 0.0891, 0.3171, 0.2475], ["O", "2a", 0.0942, 0.6829, 0.2478], ["O", "2a", 0.1282, 0.5014, 0.0312], ["O", "2a", 0.1662, 0.9958, 0.9793], ["O", "2a", 0.2507, 0.6781, 0.8367], ["O", "2a", 0.2535, 0.3128, 0.8497], ["O", "2a", 0.3131, 0.0011, 0.3339], ["O", "2a", 0.34, 0.1792, 0.5887], ["O", "2a", 0.3483, 0.8134, 0.5947], ["O", "2a", 0.403, 0.4975, 0.3722], ["O", "2a", 0.4685, 0.5004, 0.0966], ["O", "2a", 0.4796, 0.4977, 0.8133], ["F", "2a", 0.0004, 0.9926, 0.5002]], "relaxed_in": "r²SCAN+U (U = 1 eV on Cr)", "starting_structure": "a calculated one from the Materials Project"}, "values": {"largest_longitudinal_e_C_per_m2": null, "largest_longitudinal_d_pC_per_N": null, "largest_shear_d_pC_per_N": null, "size_of_hydrostatic_d_pC_per_N": null, "largest_longitudinal_g_mV_m_per_N": null, "largest_thickness_coupling_k2_percent": null, "largest_shear_thickness_coupling_k2_percent": null, "largest_clamped_film_e31f_C_per_m2": null, "largest_harvesting_figure_GPa": null, "e_C_per_m2": null, "d_pC_per_N": null}, "ground_state": {"method": "r²SCAN+U", "program": "dft", "energy_above_hull_meV_per_atom": 0, "magnetic_order": "ferromagnetic", "kind_of_order_is_decided_in_this_method": false}, "notes_on_the_results": {"notes": ["Those differ slightly, which adds to the error of any difference between the runs, and can by itself fail a check.", "Perturbation theory here doesn't take r²SCAN with spin, so the electronic permittivity, on which k² and g rest in part, is HSE06's. In our tests HSE06's electronic permittivity was 5% below the measured one in MnO, and 7 to 25% below PBEsol+U's in four oxides. A soft polar vibration may need a finer k-mesh than this calculation has, so the values are less certain than usual.", "The numbers that follow are only as calculated, and are too unsure to count as results. A small error in the forces would change the coefficients e by more than a quarter, mostly through the vibration at 24 cm⁻¹. That vibration's kinetic energy is 46% Sr and 45% O. A soft polar vibration may need a finer k-mesh than is used for a cell of this size, so the error allowed for is 3 times the usual one.", "Piezoelectric stress coefficients, with x along a and y in the plane of a and b: e₁₄ = −0.10, e₁₆ = −0.18, e₂₁ = 0.05, e₂₂ = −0.04, e₂₃ = −0.12, e₂₅ = 0.07, e₃₄ = 0.42 and e₃₆ = 0.35 C/m². Strain coefficients, for a free crystal, as calculated but too unsure to count: d₁₄ = −4.7, d₁₆ = −7.2, d₂₁ = 1.2, d₂₂ = −0.2, d₂₃ = −1.5, d₂₅ = 2.1, d₃₄ = 17.9 and d₃₆ = 15.0 pC/N.", "Elastic constants, with the atoms free and no field: C₁₁ = 120, C₁₂ = 52.1, C₁₃ = 52.9, C₂₂ = 147, C₂₃ = 51.8, C₃₃ = 119, C₄₄ = 25.9, C₅₅ = 33.1, C₆₆ = 26.6, C₁₅ = 0.0, C₂₅ = 0.0, C₃₅ = 0.1 and C₄₆ = −2.5 GPa.", "The longitudinal e is largest in size along (x, y, z) = (0.23, 0.56, 0.79), at +0.31 C/m². Of that, −0.01 comes from the electrons with the atoms held, and +0.32 from the atoms' shifts, which follow the vibration at 24 cm⁻¹ (46% Sr and 45% O, by kinetic energy).", "The coupling k² of a plate's longitudinal thickness vibration is too unsure to count as a result, since a strain or a vibration is so soft that a small error in its stiffness would change it by more than a quarter. A shear thickness vibration's k² is too unsure to count as a result, since a small error in the forces would change it by more than a quarter.", "A clamped film's transverse coefficient e₃₁,f is too unsure to count as a result, since a small error in the forces would change it by more than a quarter.", "The strain coefficients d are too unsure to count one by one, since together they would change by more than a quarter with C₁₁, C₂₂, … C₆₆ each 1 GPa stiffer and the vibrations stiffer by their likely error. Most of that change comes from the vibrations, the lowest of which is at 24 cm⁻¹. So stiffened, the largest longitudinal d would be 1.4 pC/N, a plate's largest voltage coefficient g would be 14.9 mV m/N and the largest shear coefficient would be 4.4 pC/N. The hydrostatic coefficient, which is the polarisation that an equal pressure on all sides gives, is less sensitive, and is 0.5 pC/N in size. The least principal strain coefficient for a field along the polar axis is too unsure to count as a result, since a small error in the forces would change it by more than a quarter.", "Those oversensitive figures came out as follows: the longitudinal k² 0.8%, the shear k² 6.1%, e₃₁,f 0.72 C/m², e₃₁,f²/ε 4.2 GPa, the largest longitudinal d 6.9 pC/N, a plate's largest g 60.9 mV m/N, the largest shear coefficient 23.4 pC/N and the least principal strain coefficient −1.5 pC/N.", "The lowest vibration at Γ, at 24 cm⁻¹, is too near zero to tell whether the crystal would distort.", "For comparison, the crystal was relaxed again and calculated wholly in PBEsol, with a U of 2.8 eV on Cr. Its volume there is 1.9% smaller, and its space group is P6_3/m. Its gap on the k-mesh is then 0.42 eV. That gives a crystal whose symmetry forbids the effect. That relaxation, and any run in PBEsol with phonons or Berry phases, count in this record's times, but not in its values.", "The remaining notes are on the crystal's structure and ground state.", "The crystal's structure is within 0.1 Å of space group P6_3.", "The crystal's relaxation began in space group P6_3/m with 42 atoms in the primitive cell, and didn't keep that symmetry.", "The magnetic order is undecided, since the lowest states are too close to rank with confidence.", "The gap depends on the order: in r²SCAN+U and on the same k-points, another state, with opposed spins and no net moment, has a gap that is 0.07 eV wider.", "In our tests on oxides of tetravalent or pentavalent Cr, so narrow a gap in r²SCAN with a U was typically a quarter of HSE06's. So it may be several times too narrow, though the only one that we could set against measurement was too wide."]}, "run_times": {"this_property": ["r²SCAN+U finite-difference Γ-point phonons with their ground state (42 atoms, 72 k-points, spin-polarised): 3.7 h on 16 vCPUs (AMD EPYC).", "r²SCAN+U single point with Berry-phase polarisation, 127 runs (42 atoms, 80 k-points, spin-polarised): 8.8 to 16 min each on 16 vCPUs (AMD EPYC), summing to 25 h.", "HSE06 single point (42 atoms, 16 k-points, spin-polarised): 95 min on 16 vCPUs (AMD EPYC).", "HSE06 DFPT permittivity and Born charges with their ground state (42 atoms, 16 k-points, spin-polarised): 5.0 h on 32 vCPUs (AMD EPYC).", "r²SCAN+U single point with Berry-phase polarisation, 9 runs (42 atoms, 150 k-points, spin-polarised): 3.8 to 6.8 min each on 16 vCPUs (AMD EPYC), summing to 48 min.", "PBEsol+U single point, 3 runs (42 atoms, spin-polarised): from 26 s (16 k-points) to 2.0 min (96 k-points) on 16 vCPUs (AMD EPYC), summing to 3.0 min.", "PBEsol+U search for the lowest filling of the orbitals (42 atoms, 6 k-points, spin-polarised, light settings): 6.5 min on 16 vCPUs (AMD EPYC).", "PBEsol+U relaxation, 2 runs (42 atoms, spin-polarised): 1.8 min (72 k-points, 2 steps) and 2.7 min (36 k-points, 9 steps) on 16 vCPUs (AMD EPYC).", "Together these used 660 vCPU-hours."]}}